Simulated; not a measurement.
{"formula": "FeCrO4F", "space_group": "C2/c", "property": "orbital make-up of the electronic states", "method": {"name": "r²SCAN+U (U = 2.5 eV on Fe and 1 eV on Cr), with Löwdin's projections of the states", "program": "our DFT code", "known_error": "In our tests on eleven compounds of Cr to Ni, VASP's U, which acts on other orbitals than our DFT code's, gave the d states 1 to 9 points more of the valence edge, in one made the lowest empty state another band's, and moved the d states' centre up by up to 0.4 eV and the anion's p down by up to 0.6 in the five where those were compared, while another choice of orbitals often changes a share by 10 to 60% of itself."}, "notes": ["Our DFT code projects the states on free atoms' orbitals, made orthogonal by Löwdin's method, and our own script averages over energy, so counts and shares are approximate.", "A shell's centre is the mean energy of the middle 80% of its filled states, over all its element's atoms, and its marks are the means around their 10% and 90% points. Its count includes its share of the bonds, so a formally empty shell has one too.", "What a shell has below the lowest energy that is counted, as in the 2s bands of N, O and F, is left out, so its count can be short.", "Energies are from the valence-band top, and states are counted down to −12 eV. A shell may have gaps between its marks, so its centre is a mean and needn't be a level. Weight in a distant band can pull a mark far out, and the centre too.", "The U lowers the filled states of the shell that it acts on and raises the empty ones, so these figures depend on its size.", "The shares of the highest filled and the lowest empty state are means over any states that are degenerate with them. Those within 0.3 eV can differ, since a flatter band nearby can outweigh that state.", "The rest of the states lies in shells that aren't named, such as most elements' outer s, or in no orbital, as between the atoms. Most metals' empty p shells aren't projected on, so their neighbours' counts and shares take in part of that weight.", "The remaining notes are on the crystal's structure and ground state.", "In our tests on oxides, the gap in r²SCAN with a U missed measured ones by 0.5 eV on average, and was about as often too wide as too narrow.", "r²SCAN+U can choose the wrong magnetic order, or give one to a crystal that really has none."], "structure": {"cell": {"a": 7.65, "b": 7.434, "c": 7.507, "beta": 119.99}, "sites": [["Fe", "4a", 0, 0, 0], ["Cr", "4e", 0, 0.3853, 0.25], ["O", "8f", 0.0124, 0.2562, 0.4327], ["O", "8f", 0.2019, 0.4875, 0.8434], ["F", "4e", 0, 0.9299, 0.25]], "relaxed_in": "r²SCAN+U (U = 2.5 eV on Fe and 1 eV on Cr)", "starting_structure": "a calculated one from the Open Quantum Materials Database"}, "values": {"filled_shells": {"Fe 3d": {"electrons_per_atom": 5.5, "centre_eV": -5.65, "lower_mark_eV": -6.9, "upper_mark_eV": -1.8}, "Cr 3d": {"electrons_per_atom": 3.9, "centre_eV": -3.71, "lower_mark_eV": -5.0, "upper_mark_eV": -2.2}, "O 2p": {"electrons_per_atom": 4.7, "centre_eV": -2.29, "lower_mark_eV": -4.8, "upper_mark_eV": -0.4}, "F 2p": {"electrons_per_atom": 5.7, "centre_eV": -3.15, "lower_mark_eV": -5.7, "upper_mark_eV": -1.7}}, "shares_within_0.3_eV_of_the_valence_band_top_percent": {"O 2p": 87, "Fe 3d": 7, "F 2p": 2, "Cr 3d": 2, "the rest": 2}, "shares_within_0.3_eV_of_the_conduction_band_bottom_percent": {"Fe 3d": 46, "Cr 3d": 31, "O 2p": 19, "F 2p": 1, "the rest": 3}, "shares_of_the_highest_filled_state_percent": {"O 2p": 84, "Fe 3d": 11, "F 2p": 2, "the rest": 3}, "shares_of_the_lowest_empty_state_percent": {"Fe 3d": 46, "Cr 3d": 33, "O 2p": 18, "the rest": 3}}, "ground_state": {"method": "r²SCAN+U", "program": "our DFT code", "energy_above_hull_meV_per_atom": 0, "magnetic_order": "antiferromagnetic"}, "notes_on_the_results": {"notes": ["The remaining notes are on the crystal's structure and ground state.", "The crystal's relaxation began in space group P-1 with 14 atoms in the primitive cell, and ended within 0.03 Å of the higher symmetry of space group C2/c."]}, "run_times": {"this_property": ["Our DFT code, r²SCAN+U single point with density of states (28 atoms, 4×4×4 k-mesh, 648-point k-mesh for the density of states, spin-polarised): 2.5 min on 16 vCPUs (AMD EPYC)."]}}